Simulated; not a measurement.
{"formula": "CaWF5", "space_group": "C2/c", "property": "relaxed structure and formation energy", "method": {"name": "r²SCAN+U (U = 3 eV on W)", "program": "dft", "known_error": "On oxides and halides with a U in our tests, it missed measured formation enthalpies by 0.03 eV per atom and volumes by 1% on average. Its competing phases and elements may have used any of our builds. Put on one zero, their energies agreed within 0.13 meV per atom in nine of ten, but about one magnetic run in fifty ended in another state."}, "notes": ["A learned potential took the relaxation's first steps, and DFT finished it. No distortion of lower symmetry was looked for, except any that an order of spins or orbitals brings, so the crystal may be unstable against one.", "The values with spin–orbit coupling rest on a further run, with no atom moved and the spins started along c. All the others leave it out.", "The hull is built from a list of measured and predicted phases of these elements, in the same method. Most of those were relaxed by a learned potential and then loosely by DFT, which in a few left the potential's cell as it was.", "The energies of the metals with a U, and of O₂, F₂ and Cl₂, each have a shift that is fitted to measured formation enthalpies.", "In our tests on fluorides of Cr and Co, the method favoured the metal's higher valence by about 0.2 eV per metal atom, which bears on the energy above the hull.", "A label such as F1 counts that element's sites, in the structure's order.", "The formation energy is relative to fcc Ca, W's fitted energy and F₂'s fitted energy.", "The formation energy isn't corrected for spin–orbit coupling.", "The gap in r²SCAN+U may be too narrow, but a U on Mo or W can also open a gap in a crystal that is really a metal.", "The magnetic orders were compared without spin–orbit coupling, which is strong on W, and can change which is lowest.", "r²SCAN+U can choose the wrong magnetic order, or give one to a crystal that really has none."], "caution": "Some of these results are doubtful; see the notes after them.", "values": {"formation_energy_eV_per_atom": -3.224, "energy_above_hull_meV_per_atom": 49, "band_gap_eV": 3.52, "gap_is_direct": false, "least_direct_gap_eV": 3.57, "density_g_per_cm3": 4.74, "volume_Å3_per_atom": 15.96, "magnetic_order": "antiferromagnetic", "kind_of_order_is_decided_in_this_method": true, "net_moment_μB_per_formula_unit": 0.0, "band_gap_with_spin_orbit_eV": 3.47, "dimensions_of_bonding": 3, "is_polar": false, "nearest_neighbours_Å": {"W–F": 2.04, "Ca–F": 2.19}, "neighbours": {"Ca": "7 F at 2.19 to 2.47 Å [distorted CaF₇ pentagonal bipyramid]", "W": "6 F (2 at 2.04, 2 at 2.08 and 2 at 2.09 Å) [WF₆ octahedron, angles 76 to 104°]", "F1": "2 W at 2.09 Å (137° apart) and 1 Ca at 2.39 Å", "F2": "1 W at 2.08 Å and 2 Ca at 2.30 and 2.47 Å", "F3": "1 W at 2.04 Å and 1 Ca at 2.19 Å"}, "shortest_distances_of_other_pairs_Å": {"Ca–W": 3.71, "W–W": 3.89, "Ca–Ca": 3.92}, "lowest_mixture_of_other_formulas": [{"formula": "CaWF6", "space_group": "R-3", "share_of_atoms": 0.857, "formation_energy_eV_per_atom": -3.287, "structure_is_from": "the Materials Project"}, {"formula": "CaF2", "space_group": "Fm-3m", "share_of_atoms": 0.107, "formation_energy_eV_per_atom": -4.259, "structure_is_from": "the Materials Project"}, {"formula": "W", "share_of_atoms": 0.036}], "energy_above_that_mixture_meV_per_atom": 49}, "structure": {"cell": {"a": 9.248, "b": 6.797, "c": 7.78, "beta": 113.97}, "sites": [["Ca", "4e", 0, 0.4656, 0.25], ["W", "4a", 0, 0, 0], ["F", "4e", 0, 0.1133, 0.25], ["F", "8f", 0.0087, 0.3036, 0.9701], ["F", "8f", 0.2406, 0.0286, 0.627]], "relaxed_in": "r²SCAN+U (U = 3 eV on W)", "before_relaxation": {"source": "a calculated one from the Alexandria database", "space_group": "C2/c", "cell": {"a": 9.434, "b": 6.905, "c": 7.975, "beta": 114.66}, "sites": [["Ca", "4e", 0, 0.4668, 0.25], ["W", "4a", 0, 0, 0], ["F", "4e", 0, 0.1097, 0.25], ["F", "8f", 0.0097, 0.3042, 0.9673], ["F", "8f", 0.2426, 0.0254, 0.6269]]}}, "notes_on_the_results": {"notes": ["Through its 7 F, Ca shares edges with 2 Ca and 2 W, and corners with 4 W. Through its 6 F, W shares edges with 2 Ca, and corners with 4 Ca and 2 W (W–F–W 137°).", "Another structure of this formula, one from the Materials Project in space group P2_1/c, lies 7 meV per atom above the crystal.", "The lowest calculated mixture of competing phases rests on the fitted energy of W, with which that metal's compounds are usually off by 0.1 eV for each of its atoms, and seldom by over 0.3. Alloys and other metal-rich compounds of W are left out in r²SCAN+U, and one of them might lower the mixture.", "In rougher runs, whose k-points may differ, another magnetic order lies only 2.2 meV per W above the one that is given, and has a gap in r²SCAN+U that is about 0.3 eV narrower.", "Occupations of the d shells' natural orbitals, out of 1 for each spin, with U = 3 eV on W: W, majority 0.99, 0.98, 0.97, 0.22, 0.20 and minority 0.20, 0.18, 0.10, 0.08, 0.07.", "The band gap is indirect, from the zone-boundary point k = (1, 0, −0.5) to Γ. The least direct gap lies at Γ. Here k is in the reciprocal axes of the conventional cell."]}, "run_times": {"relaxation_and_ground_state": ["The learned potential PET-MAD, first guess at the structure, which DFT may not use (14 atoms): 24 s on 4 vCPUs (AMD EPYC).", "r²SCAN+U single point, 6 runs (14 atoms): from 8 s (48 k-points, light settings) to 16 s (48 k-points, spin-polarised, light settings) on 4 vCPUs (AMD EPYC), summing to 79 s.", "r²SCAN+U single point, 8 runs (spin-polarised): from 8 s (28 atoms, 24 k-points, light settings) to 17 s (14 atoms, 192 k-points) on 16 vCPUs (AMD EPYC), summing to 94 s.", "r²SCAN+U relaxation (14 atoms, 48 k-points, spin-polarised, 8 steps): 14 s on 16 vCPUs (AMD EPYC).", "r²SCAN+U single point with band energies, 2 runs (14 atoms, 192 k-points, spin-polarised): 18 s (bands at 29 k-points) and 51 s (bands at 180 k-points) on 16 vCPUs.", "r²SCAN+U single point with band energies (14 atoms, 32 k-points, bands at 13 k-points, spin-polarised): 20 s on 4 vCPUs (AMD EPYC).", "r²SCAN+U+SOC single point with band energies (14 atoms, 32 k-points, bands at 13 k-points): 14 s on 16 vCPUs (AMD EPYC).", "Together these used 59 vCPU-minutes."]}}